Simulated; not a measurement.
{"formula": "Sr2Y2Sn2S", "space_group": "I4/mmm", "property": "Mössbauer parameters", "of": {"nucleus": "119Sn"}, "method": {"name": "r²SCAN", "program": "dft", "known_error": "In our tests its isomer shifts missed 27 measured ones by 0.12 mm/s on average, and its splittings were typically a quarter off, and too large for tin(II)."}, "notes": ["The parameters are for atoms at rest. Velocities are for the γ ray of 23.87 keV. The splitting has the sign of eQVzz, for the excited level's tabulated quadrupole moment Q of −132 mb (Stone, IAEA, INDC(NDS)-0833, 2021).", "The isomer shift is against CaSnO₃ or SnO₂, from the density at the nucleus by a straight line that is fitted to the measured shifts of 27 sites. How well it ranks similar crystals hasn't been tested.", "Spin–orbit coupling is left out, which can move the gradients at and beside Sn. In our tests it moved some heavy elements' by next to nothing, and Bi's in Bi₂Se₃ by over half."], "structure": {"cell": {"a": 5.158, "c": 17.227}, "sites": [["Sr", "4e", 0, 0, 0.1766], ["Y", "4c", 0, 0.5, 0], ["Sn", "4e", 0, 0, 0.3769], ["S", "2a", 0, 0, 0]], "relaxed_in": "r²SCAN", "starting_structure": "a calculated one from the Alexandria database"}, "values": {"sites": {"Sn": {"isomer_shift_mm_per_s": 1.83, "quadrupole_splitting_mm_per_s": 0.51, "Vzz_1e21_V_per_m2": -6.13, "asymmetry": 0, "Vzz_axis": "along c (towards a neighbouring Sr)"}}}, "ground_state": {"method": "r²SCAN", "program": "dft", "energy_above_hull_meV_per_atom": 87, "magnetic_order": "none"}, "notes_on_the_results": {"notes": ["By Löwdin's projections, Sn's valence shell holds 1.41 s and 3.39 p electrons, of which the p orbital along the axis of Vzz holds 1.17 electrons, and the two across it 1.11 each on average. These counts move charge from anions to cations, so they compare only between sites with like neighbours, and to about 0.03 electron. In our tests an imbalance of under 0.2 electron followed the gradient poorly. In a few test crystals an s electron was worth about +3.6 mm/s of shift, and a p electron −0.4."]}, "run_times": {"this_property": ["r²SCAN single point with electric field gradients (7 atoms, 1,728 k-points): 12 s on 16 vCPUs (AMD EPYC).", "r²SCAN single point with electric field gradients (7 atoms, 800 k-points): 19 s on 4 vCPUs (Intel Xeon).", "r²SCAN single point (7 atoms, 392 k-points): 15 s on 4 vCPUs (AMD EPYC).", "Together these used 5.5 vCPU-minutes."]}}